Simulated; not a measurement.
{"formula": "GdAlO3", "space_group": "R-3c", "property": "effective masses", "method": {"name": "r²SCAN without spin–orbit coupling or phonons, as the bare bands' conductivity masses, averaged over each edge's carriers at 300 K", "program": "The DFT code and BoltzTraP2 26.3.1", "known_error": "We have no test on magnets or on bands as narrow as its electrons', whose masses depend strongly on the functional, and whose real carriers often hop as small polarons."}, "notes": ["A carrier's mass is the harmonic mean over directions.", "The distance to the next band is the least at one k-point, among the states within 0.1 eV of the edge.", "Spin–orbit coupling on its heavy atoms can change the masses markedly.", "The moments are held in their order, which a real crystal may have lost at 300 K. Another order, even of nearly the same energy, can halve or double a heavy mass.", "Values are capped at 50 mₑ. A heavier mass is only rough, and the interpolation's noise can make it far too light.", "Coordinates of k are in the reciprocal axes of the conventional cell.", "The remaining notes are on the crystal's structure and ground state.", "The gap in r²SCAN is typically 20 to 30% too narrow, by our tests.", "r²SCAN can choose the wrong magnetic order, or give one to a crystal that really has none."], "caution": "Some of these results are doubtful; see the notes after them.", "values": {"electron_mass_mₑ": "over 50", "electron_masses_by_direction_mₑ": {"in the ab plane": "over 50", "along c": "over 50"}, "electron_density_of_states_mass_mₑ": "over 50", "conduction_bottom_at": "near k = (0.35, 0, 0.85)", "distance_to_the_next_conduction_band_of_its_spin_eV": 0.0, "hole_mass_mₑ": 1.7, "hole_masses_by_direction_mₑ": {"in the ab plane": 2.2, "along c": 1.1}, "hole_density_of_states_mass_mₑ": 3.7, "effective_density_of_valence_states_at_300_K_per_cm3": 1.8e+20, "valence_top_at": "Γ", "distance_to_the_next_valence_band_of_its_spin_eV": 0.2}, "structure": {"cell": {"a": 5.29, "c": 12.74}, "sites": [["Gd", "6a", 0, 0, 0.25], ["Al", "6b", 0, 0, 0], ["O", "18e", 0.4347, 0, 0.25]], "relaxed_in": "r²SCAN", "starting_structure": "a calculated one from the Open Quantum Materials Database"}, "ground_state": {"method": "r²SCAN", "program": "dft", "energy_above_hull_meV_per_atom": 10, "magnetic_order": "antiferromagnetic"}, "notes_on_the_results": {"notes": ["Electrons, whose edge lies at a point near k = (0.35, 0, 0.85): 130 mₑ in the ab plane and 54 along c, with a harmonic mean of 90. Their density-of-states mass, with all bands and valleys, is 75 mₑ. At the edge's own wavevector, the next band of its spin lies 0.04 eV higher. Among the states within 0.1 eV of the edge, that vertical distance falls to zero.", "HSE06 puts the conduction bottom at Γ, so the electrons' masses may differ from these.", "The conduction bottom is probably gadolinium's empty 4f level, as it chiefly was in 161 of the 162 similar crystals with such heavy electrons whose edges we analysed. The electrons' masses then depend strongly on where that level falls, and in one repeat a second code's was nearly three times as heavy.", "The remaining notes are on the crystal's structure and ground state.", "The crystal lies 10 meV per atom above another structure of this formula, a measured one (COD 2014561) in space group Pnma."]}, "run_times": {"this_property": ["r²SCAN single point with band energies, 5 runs (10 atoms, 7×7×7 k-mesh, spin-polarised): from 12 s (bands at 65 k-points) to 22 s (bands at 320 k-points) on 16 vCPUs, summing to 84 s.", "r²SCAN single point with band energies, 2 runs (10 atoms, 7×7×7 k-mesh, spin-polarised): 13 s (bands at 1 k-point) and 19 s (bands at 27 k-points) on 4 vCPUs (Intel Xeon).", "BoltzTraP2, band interpolation and Boltzmann transport (10 atoms, 24 bands, 597 irreducible k-points): 52 s on 4 vCPUs (AMD EPYC).", "Together these used 28 vCPU-minutes."]}}